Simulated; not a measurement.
{"formula": "Zn2Mn3O8", "space_group": "Pmn2_1", "property": "band gap and magnetic moments under pressure", "method": {"name": "r²SCAN+U (U = 1.7 eV on Mn), from cells of slightly less and more volume with the shape and atoms relaxed, at 0 K", "program": "dft", "known_error": "In our tests of r²SCAN on nine mostly stiff crystals without moments, the gap's dE/d ln V was on average 1.0 eV from the measured one and its dE/dP 7 meV per GPa, though a soft crystal's error per GPa can be many times that, and those tests say nothing of a magnet's slopes."}, "notes": ["The remaining notes are on the crystal's structure and ground state.", "In our tests on oxides, the gap in r²SCAN with a U missed measured ones by 0.5 eV on average, and was about as often too wide as too narrow.", "r²SCAN+U can choose the wrong magnetic order, or give one to a crystal that really has none."], "values": {"gap_slope_with_pressure_meV_per_GPa": 15.4, "gap_slope_with_log_volume_eV": -2.44, "least_direct_gap_slope_with_log_volume_eV": -2.56, "log_moment_slope_with_log_volume": 0.37, "hydrostatic_bulk_modulus_GPa": 159}, "structure": {"cell": {"a": 5.754, "b": 4.926, "c": 9.307}, "sites": [["Zn", "2a", 0, 0.1661, 0], ["Zn", "2a", 0, 0.1698, 0.3922], ["Mn", "2a", 0, 0.8267, 0.6797], ["Mn", "4b", 0.2412, 0.6629, 0.1812], ["O", "2a", 0, 0.1611, 0.7877], ["O", "2a", 0, 0.4973, 0.5745], ["O", "2a", 0, 0.5372, 0.0676], ["O", "2a", 0, 0.8067, 0.2885], ["O", "4b", 0.221, 0.0196, 0.562], ["O", "4b", 0.2366, 0.6581, 0.7848]], "relaxed_in": "r²SCAN+U (U = 1.7 eV on Mn)", "starting_structure": "a guess, made by putting other elements into another crystal's structure, and relaxing or resizing it with learned potentials"}, "ground_state": {"method": "r²SCAN+U", "program": "dft", "energy_above_hull_meV_per_atom": 0, "band_gap_eV": 1.87, "magnetic_order": "ferromagnetic"}, "notes_on_the_results": {"notes": ["With 2% less and more volume (steps of 0.02 in ln V), and the shape and atoms relaxed, in the same magnetic order, the pressure changes by +3.33 and −3.02 GPa, which is a bulk modulus of 159 GPa. Each 1% of volume changes a by 0.21%, b by 0.25% and c by 0.54%.", "The r²SCAN+U gap changes by +49 meV when squeezed and by −49 meV when stretched, so dE/d ln V is −2.44 eV and dE/dP is 15.4 meV per GPa.", "The least direct gap changes by +52 meV when squeezed and by −51 meV when stretched, so its dE/d ln V is −2.56 eV and its dE/dP is 16.1 meV per GPa.", "The integral of the spin density's size, which is 0.76 μB per atom, changes by −0.72% when squeezed and by +0.76% when stretched, so d ln m/d ln V is 0.37. The net moment doesn't change."]}, "run_times": {"this_property": ["r²SCAN+U relaxation in a fixed cell, 6 runs (26 atoms, 144 k-points, spin-polarised): from 67 s (2 steps) to 3.1 min (5 steps) on 16 vCPUs (Intel Xeon), summing to 10 min.", "r²SCAN+U single point with band energies, 3 runs (26 atoms, 144 k-points, spin-polarised): from 79 s (bands at 65 k-points) to 96 s (bands at 77 k-points) on 16 vCPUs (Intel Xeon), summing to 4.5 min.", "Together these used 4.0 vCPU-hours."]}}